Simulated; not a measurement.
{"formula": "PtGa", "space_group": "Pnma", "property": "plasma frequency and Fermi velocity", "method": {"name": "r²SCAN", "program": "The DFT code and BoltzTraP2 26.3.1", "known_error": "In our tests on 28 metals, its plasma frequencies missed the measured ones by 13% in the median and were mostly too high, most of all in the magnets Fe and FeSn, at 1.7 and 2.6 times the measured."}, "notes": ["BoltzTraP2 interpolated the bands from 648 irreducible k-points. The sums over the Fermi surface are at 300 K, without spin–orbit coupling. The plasma frequency is Drude's, unscreened. All electrons are taken to have one mean free path λ, which isn't calculated. Correlations that make electrons heavier are left out."], "structure": {"cell": {"a": 5.498, "b": 3.762, "c": 6.457}, "sites": [["Pt", "4c", 0.0063, 0.25, 0.2303], ["Ga", "4c", 0.2197, 0.25, 0.5842]], "relaxed_in": "r²SCAN", "starting_structure": "a calculated one from the Alexandria database"}, "values": {"plasma_frequency_eV": 6.46, "rms_fermi_velocity_1e5_m_per_s": 10.3, "resistivity_times_mean_free_path_1e-16_ohm_m2": 13.0, "lowest_plasma_frequency_eV": 4.11, "highest_plasma_frequency_eV": 7.49, "resistivity_times_mean_free_path_along_best_axis_1e-16_ohm_m2": 9.33, "resistivity_times_mean_free_path_along_worst_axis_1e-16_ohm_m2": 30.6}, "ground_state": {"method": "r²SCAN", "program": "dft", "energy_above_hull_meV_per_atom": 0, "magnetic_order": "none"}, "notes_on_the_results": {"notes": ["The plasma frequency is 7.49 eV along b, 7.21 along c and 4.11 along a, with a root mean square of 6.46. On their own k-mesh, these sums have 0.25 states per eV and atom at the Fermi level.", "The resistivity times λ is 9.33 × 10⁻¹⁶ Ω m² along b, 10.9 along c and 30.6 along a, with a harmonic mean of 13.0."]}, "run_times": {"this_property": ["r²SCAN single point with band energies (8 atoms, 324 k-points, bands at 105 k-points): 24 s on 4 vCPUs (Intel Xeon).", "r²SCAN single point with band energies, 4 runs (8 atoms, 324 k-points): from 8 s (bands at 648 k-points) to 16 s (bands at 320 k-points) on 16 vCPUs, summing to 49 s.", "BoltzTraP2, band interpolation and Boltzmann transport, 3 runs (8 atoms, 4 bands): from 8 s (105 irreducible k-points) to 10 s (648 irreducible k-points) on 4 vCPUs (AMD EPYC), summing to 26 s.", "Together these used 16 vCPU-minutes."]}}